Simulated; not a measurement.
{"reaction": "Ag(guan) → Ag + guan", "what": "Loss of guan from (N,N'-diisopropyl-2-dimethylamidoguanidinato)silver as a radical, in the gas", "ligands": {"guan": "N,N'-diisopropyl-2-dimethylamidoguanidinato"}, "about": "Each species is calculated as one uncharged molecule in vacuum, in its lowest form found, whatever its form in a real solid, liquid or vapour. Molecules are chosen to fill series, and some have never been made.", "series": ["Loss of guan from M(guan) as a radical, in the gas", "Loss of X from AgX as a radical, in the gas"], "method": {"program": "The DFT code, in Gaussian basis sets, with all electrons and scalar relativity (X2C).", "structures": "Shapes, conformers and spins were searched with the learned potential OrbMol-v2. The lowest few of each spin were then relaxed in PBE0-D3(BJ), which also gave the harmonic vibrations. That used x2c-TZVPPall on C and H, and the energies' basis on other atoms.", "energies": "Single points on those structures, each with a search for lower electronic states, in x2c-TZVPPall (quadruple zeta from K on) with added diffuse functions, and with no counterpoise correction. Open shells are unrestricted, and so is a singlet where that lowers it. Each species has the spin that is lowest in ωB97M-V, which is the main method. ωB97M(2) is a double hybrid. Its second-order term can fail badly for a partly filled d shell, above all in the first row.", "CCSD(T)": "On restricted Hartree–Fock orbitals, in x2c-TZVPPall, plus MP2's change on going to x2c-QZVPPall with added diffuse functions. Hf to Hg instead have cc-pwCVTZ-PP and cc-pwCVQZ-PP, with core potentials. The valence is correlated, with any shells just under it, and the rest is frozen. It isn't extrapolated to a complete basis. Where CCSD(T)'s reference wasn't Hartree–Fock's lowest determinant, both runs of MP2 kept that reference, by maximum overlap. ", "thermal_terms": "An ideal gas at 1 bar, of rigid rotors with PBE0-D3(BJ)'s unscaled harmonic vibrations. The entropy of modes under about 100 cm⁻¹ is damped by Grimme's formula. Only one conformer counts, so entropies and free energies of floppy molecules are rough. All the methods share these terms, and the spin–orbit shift.", "charges_and_bond_orders": "Intrinsic charges and spin populations come from the DFT code's own form of intrinsic atomic orbitals, and bond orders are Wiberg–Mayer indices in similar orbitals.", "spin_orbit_coupling": "Its shift is that of self-consistent two-component PBE0, in a triple-zeta basis with spin–orbit core potentials on heavy atoms. A light degenerate radical has its first-order lowering instead, and a free F, Cl or Br atom has its hydride's shift plus that lowering (an atom's from the DFT code's built-in PBE atom)."}, "check_against_measurements": "This reaction counts as unchecked, as the check had too few cases like it. On 30 measured transition metals' bond enthalpies (nearly all to F, Cl or methyl, and none of them to Zr or Hf), ωB97M-V is off by a mean of 18 kJ/mol (4.8%), and passes the marks that were set beforehand.", "check_of_the_search": "Of 139 random reactions that were searched again, with 2.5 times the effort and other random starts, 0 of 263 species and 2 of 32 saddles came out over 4 kJ/mol lower. The largest fall in a barrier was 41 kJ/mol (13%). The reaction enthalpies moved by a mean of 0.1 kJ/mol (0.04%). That leaves out 1 whose repeat hadn't ended.", "doubts": ["Some of these results are doubtful; see the notes after them."], "products_less_reactants": {"enthalpy_at_298_K_kJ_per_mol": {"ωB97M-V": 201.3, "PBE0-D3(BJ)": 173.7, "r²SCAN-D4": 176.6, "ωB97M(2)": 199.9, "CCSD(T)": 199.0}, "agreement": "The 5 values agree on its sign. They span 28 kJ/mol, or 14% of ωB97M-V's.", "its_parts_kJ_per_mol": {"ωB97M-V electronic energy": 203.4, "spin–orbit shift": 0.8, "PBE0-D3(BJ) zero-point energy": -4.3, "heating to 298 K": 1.4}, "PBE0-D3(BJ)_entropy_at_298_K_J_per_mol_K": 132, "ωB97M-V_Gibbs_energy_at_1_bar_kJ_per_mol": {"298 K": 162, "500 K": 134, "700 K": 106}, "D3(BJ)_dispersion's_part_of_PBE0's_value_kJ_per_mol": 17.1}, "the_broken_bond_in_PBE0-D3(BJ)": {"ligand": "guan", "binds": "by 2 of its 2 possible donor atoms", "distances_Å": {"Ag–N": [2.247, 2.255]}, "sum_of_those_bonds'_orders": 0.65, "ligand's_intrinsic_charge_e": -0.62, "ligand's_Bader_charge_e": -0.53, "electronic_energy_to_part_the_unrelaxed_fragments_kJ_per_mol": 244, "their_relaxation_afterwards_kJ_per_mol": {"the rest": 0, "the ligand": -70}}, "ceilings_on_the_rate": {"method": "A rough ceiling, as no path was searched: the equilibrium constant, times the rate at which the two products would rejoin if every collision of hard spheres 5 Å across did so, and at most kT/h. A barrier to rejoining, a change of spin or the need to line up makes the real rate lower, perhaps by powers of ten. It's the forward rate alone, in the high-pressure limit, so a small molecule at a reactor's pressure can be far slower, and a surface far faster. The rates aren't checked against measurements, and an error of 10 kJ/mol changes one 8-fold at 300 °C. The methods share their entropies, whose error can be tenfold too, and isn't in the spread.", "200 °C": {"log10_of_the_rate_per_s": {"ωB97M-V": -5.5, "PBE0-D3(BJ)": -2.5, "r²SCAN-D4": -2.8, "ωB97M(2)": -5.4, "CCSD(T)": -5.3}, "spread_across_methods_in_powers_of_ten": 3.0, "in_ωB97M-V": {"set_by": "the products' parting", "ΔH_kJ_per_mol": 201, "log10_of_the_prefactor_of_exp(−ΔH/RT)_per_s": 16.7}}, "300 °C": {"log10_of_the_rate_per_s": {"ωB97M-V": -1.6, "PBE0-D3(BJ)": 0.9, "r²SCAN-D4": 0.6, "ωB97M(2)": -1.5, "CCSD(T)": -1.4}, "spread_across_methods_in_powers_of_ten": 2.5, "in_ωB97M-V": {"set_by": "the products' parting", "ΔH_kJ_per_mol": 201, "log10_of_the_prefactor_of_exp(−ΔH/RT)_per_s": 16.7}}, "400 °C": {"log10_of_the_rate_per_s": {"ωB97M-V": 1.1, "PBE0-D3(BJ)": 3.2, "r²SCAN-D4": 3.0, "ωB97M(2)": 1.2, "CCSD(T)": 1.3}, "spread_across_methods_in_powers_of_ten": 2.1, "in_ωB97M-V": {"set_by": "the products' parting", "ΔH_kJ_per_mol": 201, "log10_of_the_prefactor_of_exp(−ΔH/RT)_per_s": 16.7}}}, "species": [{"species": "Ag(guan)", "name": "(N,N'-diisopropyl-2-dimethylamidoguanidinato)silver", "formula": "C9H20AgN3", "spin": "singlet", "spins_tried": ["singlet", "triplet"], "starts_relaxed": {"by the learned potential": 38, "by DFT, until clearly higher": 5}, "in_PBE0-D3(BJ)": {"bonds_to_the_centre": [{"ligand": "guan", "count": 1, "binds": "by 2 of its 2 possible donor atoms", "distances_Å": {"Ag–N": [2.247, 2.255]}, "sum_of_those_bonds'_orders": 0.65, "ligand's_intrinsic_charge_e": -0.62}], "angles_degrees": {"N–Ag–N": [61]}, "centre's_charge_e": {"intrinsic": 0.62, "Bader": 0.54}, "dipole_moment_D": 0.35, "highest_filled_level_eV": -5.44, "orbital_gap_eV": 3.53, "zero_point_energy_kJ_per_mol": 756.7, "entropy_at_298_K_J_per_mol_K": 553, "strongest_harmonic_infrared_bands_[cm⁻¹,km/mol]": [[1514, 666], [1558, 203], [2998, 166], [3035, 151], [3112, 125]], "atoms_Å": "Ag 0.000 0.000 0.000; C 3.510 1.592 1.068; C 2.839 0.451 1.824; C 1.979 0.989 2.953; N 1.998 -0.354 0.965; C 2.459 -0.947 -0.138; N 3.749 -1.443 -0.218; C 4.424 -2.006 0.916; C 4.547 -1.279 -1.402; N 1.622 -1.046 -1.166; C 1.668 -2.145 -2.101; C 0.576 -3.155 -1.768; C 1.506 -1.630 -3.522; H 4.121 2.205 1.736; H 4.153 1.213 0.271; H 2.751 2.233 0.611; H 3.630 -0.151 2.290; H 2.570 1.578 3.657; H 1.502 0.170 3.494; H 1.189 1.629 2.548; H 4.912 -2.942 0.621; H 3.703 -2.229 1.699; H 5.199 -1.344 1.326; H 5.456 -0.709 -1.170; H 3.982 -0.730 -2.151; H 4.858 -2.239 -1.831; H 2.627 -2.673 -2.028; H 0.705 -3.538 -0.754; H -0.405 -2.674 -1.827; H 0.584 -4.000 -2.462; H 0.560 -1.090 -3.612; H 1.504 -2.447 -4.247; H 2.307 -0.937 -3.784"}}, {"species": "Ag", "name": "silver atom", "formula": "Ag", "spin": "doublet", "⟨S²⟩_in_ωB97M-V": 0.75, "in_PBE0-D3(BJ)": {"centre's_intrinsic_spin_population": 1.0, "dipole_moment_D": 0.0, "highest_filled_level_eV": -5.29, "orbital_gap_eV": 2.48, "zero_point_energy_kJ_per_mol": 0.0, "entropy_at_298_K_J_per_mol_K": 173, "atoms_Å": "Ag 0.000 0.000 0.000"}}, {"species": "guan", "name": "the neutral radical of the N,N'-diisopropyl-2-dimethylamidoguanidinato ligand", "formula": "C9H20N3", "smiles": "CC(C)[N]C(=NC(C)C)N(C)C", "spin": "doublet", "⟨S²⟩_in_ωB97M-V": 0.786}], "notes_on_the_results": {"doubts": ["The DFT code warned of guan in CCSD(T) (reference not lowest), so that method's value is less sure."]}, "run_times": ["search over shapes, conformers and spins, with the learned potential OrbMol-v2, 2 runs (32 to 33 atoms): 146 to 256 s each on 4 vCPUs (AMD EPYC, Intel Xeon).", "PBE0-D3(BJ) relaxations and vibrations, in the DFT code, 2 runs (32 to 33 atoms): 231 to 961 s each on 16 vCPUs (AMD EPYC).", "single points in four functionals, with PBE0's charges and bond orders, in the DFT code, 2 runs (32 to 33 atoms): 90 to 360 s each on 16 vCPUs (AMD EPYC).", "PBE0-D3(BJ) relaxations and vibrations, in the DFT code (1 atoms): 11 s on 4 vCPUs (AMD EPYC).", "single points in four functionals, with PBE0's charges and bond orders, in the DFT code (1 atoms): 19 s on 4 vCPUs (AMD EPYC).", "PBE0 single points without and with spin–orbit coupling, in the DFT code (33 atoms): 36 s on 16 vCPUs (AMD EPYC).", "CCSD(T) in a triple-zeta basis, and MP2 in a quadruple-zeta one, in the DFT code, 2 runs (32 to 33 atoms): 109 to 435 s each on one H200.", "PBE0 single points without and with spin–orbit coupling, in the DFT code (1 atoms): 4 s on 4 vCPUs (AMD EPYC).", "CCSD(T) in a triple-zeta basis, and MP2 in a quadruple-zeta one, in the DFT code (1 atoms): 6 s on 4 vCPUs (AMD EPYC).", "PBE0 single points without and with spin–orbit coupling, in the DFT code (32 atoms): 229 s on 8 vCPUs (AMD EPYC).", "CCSD(T) in a triple-zeta basis, and MP2 in a quadruple-zeta one, in the DFT code (32 atoms): 495 s on one H100.", "PBE0-D3(BJ) single points of the two unrelaxed fragments, in the DFT code (32 atoms): 26 s on 8 vCPUs (AMD EPYC)."]}